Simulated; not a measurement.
{"formula": "Fe2PdPt3", "space_group": "Fddd", "property": "magnetocrystalline anisotropy and orbital moments", "method": {"name": "r²SCAN with spin–orbit coupling, in the projected form, by second variation, summed by tetrahedra, without the spins' canting", "program": "dft", "known_error": "On 20 ferromagnetic metals in our tests, given their measured structures and orders, it had the measured easy direction for 16 and the anisotropy constant within a factor of two for 10, but another order can reverse its sign. r²SCAN has no unique form for spins that can tilt. On 60 random magnets with small cells, in the DFT code but with smearing, older PAW data and coarser k-meshes, the spin–orbit part in its multicollinear form, which we trust less, differed from the projected form's by a median of 21%, and had the other sign for 6."}, "notes": ["The anisotropy field is 2K/M, the magnetic hardness is √(K/μ₀M²), and the bound on the energy product is for a coercivity as large as that field.", "With so heavy an element, second variation can be a third off a self-consistent result.", "The anisotropy is for 0 K, and includes the dipolar energy. We haven't tested the orbital moments against measurements.", "An element's sites are numbered as they come in the structure.", "The remaining notes are on the crystal's structure and ground state.", "r²SCAN puts the magnetic metals Cr, Fe and Co too low in energy beside many of their compounds, so one that has been made can seem unstable, most of all where that element is among its competing phases.", "r²SCAN can give a metal moments that are too large, or that the real one lacks, and can choose the wrong order."], "structure": {"origin_choice": 2, "cell": {"a": 5.411, "b": 7.813, "c": 16.358}, "sites": [["Fe", "16g", 0.125, 0.125, 0.4544], ["Pd", "8a", 0.125, 0.125, 0.125], ["Pt", "8b", 0.125, 0.125, 0.625], ["Pt", "16g", 0.125, 0.125, 0.2902]], "relaxed_in": "r²SCAN", "starting_structure": "a calculated one from the Alexandria database"}, "values": {"anisotropy_constant_MJ_per_m3": 4.6, "anisotropy_energy_meV_per_magnetic_atom": 1.2, "easy_axis": "a", "hard_axis": "b", "direction_is_clear_of_the_k_point_error": true, "anisotropy_field_T": 11, "magnetic_hardness_parameter": 2.26, "bound_on_the_energy_product_kJ_per_m3": 225, "spin_magnetisation_T": 1.06, "orbital_moments_μB": {"spins along a": {"Fe": 0.074, "Pd": 0.0, "Pt1": 0.098, "Pt2": 0.084}, "spins along c": {"Fe": 0.077, "Pd": 0.006, "Pt1": 0.096, "Pt2": 0.089}}}, "ground_state": {"method": "r²SCAN", "program": "dft", "energy_above_hull_meV_per_atom": 41, "magnetic_order": "ferromagnetic"}, "notes_on_the_results": {"notes": ["Spin–orbit coupling is added to the collinear state by second variation. In r²SCAN the spin moments within atomic spheres are Fe 3.40, Pd 0.25, Pt1 0.41, Pt2 0.37 μB. The magnetic atoms are taken to be those of Fe.", "The easiest direction is a. Spins along c cost 1.24 meV per magnetic atom more, and along b, the hardest, 1.62. The barrier between the first two is K = 4.60 MJ/m³, to within about 0.14 from the k-points and how they are summed.", "In meV per magnetic atom, the energy along c less that along a is made of +1.17 from spin–orbit coupling in second variation with smearing, +0.07 from removing the smearing and +0.00 from the dipolar fields between the atoms (without a sample's shape). Half the change in each element's spin–orbit energy is Fe −0.03, Pd −0.29, Pt +1.07. That splits what two elements cause together equally between them, and would add up to the first part if second order were exact. Here the shares add up to +0.75, which is far from it, so they are at best a rough guide to which element causes the anisotropy.", "Orbital moments are means over a site's atoms, projected on orthogonalised (Löwdin) atomic orbitals, in second variation, and positive where parallel to the atom's spin.", "The dipolar part is summed over the spin density of the run without spin–orbit coupling. It leaves out each atom's field on itself, taking an atom to be all the points that lie nearest to it.", "In its projected form, r²SCAN sees the spin density only along the direction that is being tested, so a tilt of the spins away from that direction has no exchange field. Symmetry lets the spins cant when they lie along some of these directions. The projected form leaves out the energy of that canting, which can exceed the whole anisotropy, and reverse its sign.", "The finest k-mesh has 2,048 points. The directions' energies are summed on it by tetrahedra, which have no smearing but converge more slowly with the k-mesh. The density, the spin and orbital moments and the elements' shares have a Gaussian smearing of 0.1 eV. The PAW data and the cutoff, of 627 eV, are the defaults of the DFT code."]}, "run_times": {"this_property": ["r²SCAN single point (12 atoms, 256 k-points, spin-polarised): 25 s on 8 vCPUs (Intel Xeon).", "NumPy and SciPy, dipolar sum over the spin density: 5 s on 8 vCPUs (Intel Xeon).", "r²SCAN single point with force-theorem magnetic anisotropy, continued from the converged state, 2 runs (12 atoms, 256 k-points, spin-polarised): 94 s and 3.9 min (2,048-point k-mesh for the non-self-consistent bands) on 8 vCPUs (Intel Xeon).", "Together these used 48 vCPU-minutes."]}}